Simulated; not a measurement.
{"formula": "BaIr2Sn4", "space_group": "Pnma", "property": "Mössbauer parameters", "of": {"nucleus": "193Ir"}, "method": {"name": "r²SCAN", "program": "dft", "known_error": "These runs use's own PAW data, which differ from the ground state's."}, "notes": ["Spin–orbit coupling is left out, which can move the gradients at and beside Ir and Sn. In our tests it moved some heavy elements' by next to nothing, and Bi's in Bi₂Se₃ by over half."], "caution": "Some of these results are doubtful; see the notes after them.", "values": {"sites": {"Ir1": {"isomer_shift_mm_per_s": -0.38, "quadrupole_splitting_mm_per_s": 0.79, "Vzz_1e21_V_per_m2": 5.14, "asymmetry": 0.12, "Vzz_axis": "at 22° to its shortest bond (to Sn)"}, "Ir2": {"isomer_shift_mm_per_s": -0.32, "quadrupole_splitting_mm_per_s": -0.36, "Vzz_1e21_V_per_m2": -2.32, "asymmetry": 0.1, "Vzz_axis": "towards a neighbouring Sn"}}, "mean_isomer_shift_mm_per_s": -0.35}, "structure": {"cell": {"a": 19.001, "b": 4.582, "c": 7.299}, "sites": [["Ba", "4c", 0.1417, 0.25, -0.0016], ["Ir", "4c", 0.2121, 0.25, 0.5105], ["Ir", "4c", 0.4647, 0.25, 0.7592], ["Sn", "4c", 0.0682, 0.25, 0.4818], ["Sn", "4c", 0.304, 0.25, 0.2168], ["Sn", "4c", 0.3183, 0.25, 0.8064], ["Sn", "4c", 0.47, 0.25, 0.3624]], "relaxed_in": "r²SCAN", "starting_structure": "a calculated one from the Alexandria database"}, "ground_state": {"method": "r²SCAN", "program": "dft", "energy_above_hull_meV_per_atom": 44, "magnetic_order": "none"}, "notes_on_the_results": {"notes": ["The parameters are for atoms at rest. Velocities are for the γ ray of 73 keV. The splitting has the sign of eQVzz, for the ground level's tabulated quadrupole moment Q of +751 mb (Stone, IAEA, INDC(NDS)-0833, 2021). A site's number counts its element's sites in the structure's order.", "At Ir1, a coarser mesh of k-points changes the quadrupole splitting by 0.09 mm/s.", "At Ir2, a coarser mesh of k-points changes the quadrupole splitting by 0.06 mm/s.", "By Löwdin's projections in the DFT code, Ir1's d orbitals hold 8.20 electrons, and dxy + dx²−y² − (dxz + dyz)/2 − dz² is −0.03, with z along the axis of Vzz; Ir2's d orbitals hold 8.19 electrons, and dxy + dx²−y² − (dxz + dyz)/2 − dz² is +0.01, with z along the axis of Vzz. These counts move charge from anions to cations, so they compare only between sites with like neighbours, and to about 0.03 electron. A positive imbalance makes Vzz more positive, but uneven p orbitals, which aren't counted, often outweigh it.", "The isomer shift is against Ir metal, from the density at the nucleus by a straight line that is fitted to the measured shifts of 7 sites. So few sites make the known error itself unsure, and five of them are complex ions, which we calculated in salts of our own choice."]}, "run_times": {"this_property": ["r²SCAN single point with electric field gradients (28 atoms, 160 k-points): 2.9 min on 4 vCPUs (Intel Xeon).", "r²SCAN single point with electric field gradients on a coarser k-mesh as a check (28 atoms, 100 k-points): 1.9 min on 4 vCPUs (Intel Xeon).", "r²SCAN single point (28 atoms, 140 k-points): 85 s on 16 vCPUs (Intel Xeon).", "Together these used 42 vCPU-minutes."]}}